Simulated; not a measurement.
{"formula": "Cs2PbCl6", "space_group": "Fm-3m", "property": "large polarons", "method": {"name": "r²SCAN+rVV10, by Fröhlich's model and Feynman's solution of it, from the band masses, the Born charges and the vibrations at Γ, with the response to a field in r²SCAN", "program": "dft", "known_error": "In our tests on six simple semiconductors and halides, the electrons' coupling lay within 20% of the value that follows from measurements in five (listed by Devreese, arXiv:cond-mat/0004497) and was half of it in CuCl (whose measured phonon we took from memory), and holes, edges of d or f bands and compounds of Pb, Bi or Po weren't tested."}, "notes": ["Spin–orbit coupling is left out. Where an edge is made of the levels of Pb, other than s levels, it can change that carrier's mass severalfold, and the other values change with the mass.", "Masses are in electron masses, at the polar phonons' energy from each band edge, and α is the Fröhlich coupling. The model leaves out short-range forces, which can trap a carrier whatever its α.", "The remaining notes are on the crystal's structure and ground state.", "The gap of a halide in r²SCAN+rVV10 is typically 25 to 35% too narrow, by our tests."], "caution": "Some of these results are doubtful; see the notes after them.", "values": {"electron_frohlich_coupling": 2.55, "electron_polaron_binding_meV": 49, "electron_polaron_mass_m_e": 0.77, "hole_frohlich_coupling": 5.67, "hole_polaron_binding_meV": null, "hole_polaron_mass_m_e": null, "mean_longitudinal_polar_phonon_meV": 19}, "structure": {"cell": {"a": 10.363}, "sites": [["Cs", "8c", 0.25, 0.25, 0.25], ["Pb", "4a", 0, 0, 0], ["Cl", "24e", 0.2454, 0, 0]], "relaxed_in": "r²SCAN+rVV10", "starting_structure": "a measured one from the Crystallography Open Database"}, "ground_state": {"method": "r²SCAN+rVV10", "program": "dft", "energy_above_hull_meV_per_atom": 0, "magnetic_order": "none"}, "notes_on_the_results": {"notes": ["ε∞ is 3.16 and ε₀ is 5.51, and 1/ε∞ − 1/ε₀, as a mean over directions, is 0.134. The longitudinal polar modes that screen most lie between 8 and 35 meV. One mean stands for them only roughly.", "Electrons, at Γ: the conductivity mass is 0.46, and α uses ⟨√m⟩² = 0.46. Summed over the polar modes, α is 2.55, and with a mean phonon of 19 meV the length √(ħ/2mω) is 21.0 Å. The polaron is bound by 49.3 meV, and its mass is 0.77.", "Holes, at Γ: the conductivity mass is 2.0, and α uses ⟨√m⟩² = 2.3, over 3 bands. Summed over the polar modes, α is 5.67, and with a mean phonon of 19 meV the length √(ħ/2mω) is 9.5 Å. The polaron is bound by 117 meV, and its mass is 15. The bands' mixing, which is left out, would make the polaron heavier. By direction and band, the masses run from about 1.1 to 22 or more, so one mass stands for them only roughly. The polaron's binding and mass count as no value, since so strongly coupled a carrier may well trap itself and hop, which a large polaron's model doesn't describe."]}, "run_times": {"this_property": ["r²SCAN+rVV10 finite-difference Γ-point phonons with their ground state (9 atoms, 4×4×4 k-mesh): 19 s on 16 vCPUs (AMD EPYC).", "r²SCAN DFPT permittivity and Born charges with their ground state (9 atoms, 4×4×4 k-mesh, further k-points of its own for the field's response): 21 s on 4 vCPUs (AMD EPYC).", "r²SCAN+rVV10 single point with band energies (9 atoms, 4×4×4 k-mesh, bands at 49 k-points): 12 s on 4 vCPUs (AMD EPYC).", "Together these used 7.3 vCPU-minutes."]}}